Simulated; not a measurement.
{"formula": "Nb5Cu4Si4", "space_group": "I4/m", "property": "vacancy", "of": {"defect": "Cu vacancy", "charge": 0}, "method": {"name": "r²SCAN supercell, relaxed in a fixed cell", "program": "dft", "known_error": "In 25 pure metals the vacancy's energy was 0.3 eV from the measured one on average and up to 1.1 eV off; no alloy or metallic compound was checked, and of magnetic compounds only two oxides, whose O vacancies were 0.3 and 0.9 eV too high."}, "notes": ["It is in a supercell of 65 atoms that repeats every 10.2 Å.", "In the compound the chemical potential of Cu is at most its element's, and wherever it is lower, the vacancy costs less by as much."], "structure": {"cell": {"a": 10.178, "c": 3.592}, "sites": [["Nb", "2a", 0, 0, 0], ["Nb", "8h", 0.3042, 0.3703, 0], ["Cu", "8h", 0.1035, 0.581, 0], ["Si", "8h", 0.0586, 0.2536, 0]], "relaxed_in": "r²SCAN", "starting_structure": "a measured one from the Crystallography Open Database"}, "values": {"formation_energy_with_its_atom_put_in_its_element_eV": 1.29, "the_same_with_no_atom_moved_eV": 1.47, "element_as": "fcc Cu (space group Fm-3m)", "change_of_net_moment_muB": 0.0}, "ground_state": {"method": "r²SCAN", "program": "dft", "energy_above_hull_meV_per_atom": 0, "magnetic_order": "none"}, "notes_on_the_results": {"notes": ["Relaxing moves the nearest atoms: 3 Si by 0.13 Å inwards on average; 5 Cu by 0.01 Å inwards on average.", "A learned potential (PET-OMat) gave DFT its first guess, and found no other low minimum by pushing the atoms around this vacancy."]}, "run_times": {"this_property": ["The learned potential PET-OMat, relaxations of a supercell with a vacancy (64 atoms, 1 defect position): 34 s on 16 vCPUs (Intel Xeon).", "r²SCAN relaxation in a fixed cell, 2 runs (16 k-points, 4 steps): 42 s (65 atoms) and 58 s (64 atoms) on 16 vCPUs (Intel Xeon).", "r²SCAN single point, 4 runs (64 atoms): from 37 s (16 k-points) to 3.2 min (144 k-points) on 16 vCPUs (Intel Xeon), summing to 6.0 min.", "r²SCAN single point, 2 runs (13 atoms): 9 s (80 k-points) and 3.7 min (720 k-points) on 4 vCPUs (Intel Xeon 6975P-C).", "Together these used 2.4 vCPU-hours.", "Its runs, timed or not, include those on the perfect crystal, but not any shared ones behind its element's energy."]}}